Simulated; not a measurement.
{"formula": "ScAs", "space_group": "Fm-3m", "property": "surface energy and work function", "of": {"face": "(1 1 0)", "termination": "ScAs, with ScAs at 1.94 Å beneath it as cut"}, "method": {"name": "r²SCAN on a slab", "program": "dft", "known_error": "In our r²SCAN tests, work functions were 0.2 eV too low on average and up to 0.7 (37 faces of 16 crystals), and five elements' mean surface energies within 21% of measurement; compounds' are untested."}, "notes": ["The surface stress is rough: in our test on one face of a metal, it went from 0.8 to 1.9 N/m with the mesh and the thickness.", "The cut breaks 18.9 Sc–As (2.74 Å) bonds per nm², for the two new faces together.", "The slab is bare and stoichiometric. A learned potential (PET-OMat) chose its cut and starting positions, from which r²SCAN relaxed it. A reconstruction may have been missed, and no other thickness was tried."], "structure": {"cell": {"a": 5.475}, "sites": [["Sc", "4a", 0, 0, 0], ["As", "4b", 0.5, 0.5, 0.5]], "relaxed_in": "r²SCAN", "starting_structure": "a measured one from the Crystallography Open Database", "slab": {"atoms": 16, "thickness_A": 15.5, "surface_cell": {"a": 3.87, "b": 5.47, "gamma": 90.0}}}, "values": {"surface_energy_J_per_m2": 1.48, "work_function_eV": 4.2, "tensile_surface_stress_averaged_over_directions_N_per_m": 1.2, "outer_atoms_move_out_from_slab_middle_A": {"Sc": -0.22, "As": 0.12}}, "ground_state": {"method": "r²SCAN", "program": "dft", "energy_above_hull_meV_per_atom": 0, "magnetic_order": "none"}, "notes_on_the_results": {"notes": ["Another cut of this face gives 1.16 J/m²."]}, "run_times": {"this_property": ["The learned potential PET-OMat, first guess at the structure, which DFT may not use (2 atoms): 7 s on 4 vCPUs (Intel Xeon).", "The learned potential PET-OMat, screening and relaxations of candidate slabs, 3 runs (at most 112 atoms): from 22 s (1 face) to 32 s (7 faces) on 16 vCPUs (AMD EPYC), summing to 78 s.", "r²SCAN relaxation in a fixed cell (12 atoms, 100 k-points, cell with vacuum, 4 steps): 27 s on 4 vCPUs (Intel Xeon Platinum 8488C).", "r²SCAN relaxation in a fixed cell, 4 runs (cell with vacuum): from 19 s (20 atoms, 60 k-points, 4 steps) to 29 s (32 atoms, 35 k-points, 5 steps) on 16 vCPUs (AMD EPYC), summing to 92 s.", "r²SCAN single point, 5 runs (cell with vacuum): from 10 s (12 atoms, 196 k-points) to 28 s (32 atoms, 70 k-points) on 16 vCPUs, summing to 1.7 min.", "r²SCAN single point, 4 runs: from 23 s (2 atoms, 4,704 k-points) to 48 s (4 atoms, 2,380 k-points) on 4 vCPUs, summing to 2.3 min.", "Together these used 84 vCPU-minutes.", "These runs were for 5 cuts of its faces together."]}}